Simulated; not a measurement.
{"formula": "TiCuGe2", "space_group": "P4/nmm", "property": "surface energy and work function", "of": {"face": "(1 0 0)", "termination": "TiCuGe2, with TiCuGe2 at 1.84 Å beneath it as cut"}, "method": {"name": "r²SCAN on a slab", "program": "dft", "known_error": "In our r²SCAN tests, work functions were 0.2 eV too low on average and up to 0.7 (37 faces of 16 crystals), and five elements' mean surface energies within 21% of measurement; compounds' are untested."}, "notes": ["The surface stress is rough: in our test on one face of a metal, it went from 0.8 to 1.9 N/m with the mesh and the thickness.", "The slab is bare and stoichiometric. A learned potential (PET-OMat) chose its cut and starting positions, from which r²SCAN relaxed it. A reconstruction may have been missed, and no other thickness was tried."], "structure": {"origin_choice": 2, "cell": {"a": 3.676, "c": 8.796}, "sites": [["Ti", "2c", 0.25, 0.25, 0.2662], ["Cu", "2a", 0.75, 0.25, 0], ["Ge", "2b", 0.75, 0.25, 0.5], ["Ge", "2c", 0.25, 0.25, 0.8139]], "relaxed_in": "r²SCAN", "starting_structure": "a calculated one from the Alexandria database", "slab": {"atoms": 24, "thickness_A": 11.0, "surface_cell": {"a": 3.68, "b": 8.8, "gamma": 90.0}}}, "values": {"surface_energy_J_per_m2": 1.74, "work_function_eV": 4.64, "tensile_surface_stress_averaged_over_directions_N_per_m": 1.5, "outer_atoms_move_out_from_slab_middle_A": {"Ti": -0.22, "Cu": -0.1, "Ge": 0.13}}, "ground_state": {"method": "r²SCAN", "program": "dft", "energy_above_hull_meV_per_atom": 21, "magnetic_order": "none"}, "notes_on_the_results": {"notes": ["The cut breaks 18.6 Ti–Ge (2.69 to 2.76 Å), 6.2 Cu–Cu (2.60 Å), 6.2 Cu–Ge (2.46 Å), 6.2 Ge–Ge (2.60 Å) and 6.2 Ti–Cu (2.98 Å) bonds per nm², for the two new faces together."]}, "run_times": {"this_property": ["The learned potential PET-OMat, first guess at the structure, which DFT may not use (8 atoms): 7 s on 4 vCPUs (Intel Xeon).", "The learned potential PET-OMat, screening and relaxations of candidate slabs, 3 runs (at most 112 atoms): from 18 s (1 face) to 2.0 min (13 faces) on 16 vCPUs (Intel Xeon), summing to 2.8 min.", "r²SCAN relaxation in a fixed cell, 3 runs (cell with vacuum): from 99 s (16 atoms, 100 k-points, 5 steps) to 5.2 min (40 atoms, 28 k-points, 4 steps) on 16 vCPUs, summing to 11 min.", "r²SCAN single point, 2 runs (cell with vacuum): 35 s (24 atoms, 105 k-points) and 3.1 min (40 atoms, 66 k-points) on 16 vCPUs (AMD EPYC).", "r²SCAN single point, 4 runs: from 55 s (8 atoms, 1,800 k-points) to 5.6 min (8 atoms, 1,914 k-points) on 4 vCPUs (AMD EPYC), summing to 11 min.", "Together these used 5.4 vCPU-hours.", "These runs were for 3 cuts of its faces together."]}}